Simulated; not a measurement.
{"formula": "W0.85V0.15S2", "space_group": "R3m", "property": "random alloy", "of": {"alloy": "W1-xVxS2", "x": 0.15}, "method": {"name": "r²SCAN+rVV10 on a special quasirandom cell of 60 atoms, at 0 K and without the entropy of mixing", "program": "The DFT code, and icet 4.0 for the arrangement", "known_error": "We have no test on such alloys, and in our tests on eight alloys of two metals, the mixing energy missed the measured or fitted one by 17 meV per atom on average, and by 48 in Cu–Au."}, "notes": ["In our tests two codes' mixing energies differed by up to 1.3 meV per atom, which here would be 0.03 eV in the interaction parameter.", "In our tests on metals, r²SCAN made strong magnets' moments 14% too large on average, and gave moments to many that have no magnetic order, which can also shift a mixing energy.", "Without a U, r²SCAN's gap in a compound with moments on an open d shell can be several times too narrow, or missing.", "The cell holds only 3 V atoms, so it is a rough stand-in for a random alloy.", "The distances are means over each shared site's 6 nearest atoms.", "The formation energy is relative to bcc W, bcc V and orthorhombic S₈."], "values": {"mixing_energy_meV_per_atom": 6.3, "interaction_parameter_eV_per_shared_site": 0.148, "formation_energy_eV_per_atom": -0.929, "net_spin_moment_μB_per_atom": null, "mean_sizes_of_spin_moments_in_atomic_spheres_μB": {"V": 0.22}, "density_g_per_cm3": 7.08, "volume_Å3_per_atom": 17.82, "volume_above_vegards_law_percent": -1.2, "mean_nearest_neighbour_distances_Å": {"W–S": 2.4, "V–S": 2.36}}, "structure": {"cell": {"a": 3.179, "c": 18.327}, "sites": [[{"W": 0.85, "V": 0.15}, "3a", 0, 0, 0], ["S", "3a", 0, 0, 0.2494], ["S", "3a", 0, 0, 0.4173]], "relaxed_in": "r²SCAN+rVV10", "starting_structure": "one between the relaxed WS2 and VS2, both begun in the structure of WS2, which is a measured one from the Crystallography Open Database"}, "ground_state": {"method": "r²SCAN+rVV10", "program": "dft", "energy_above_hull_meV_per_atom": 9}, "notes_on_the_results": {"notes": ["The cell has no gap in r²SCAN+rVV10, so HSE06 wasn't run.", "The mixing energy takes the end members on the cell's own k-points, and would be 6.3 meV per atom with them on their usual meshes. In our tests on small cells of metals, the k-points left errors of up to 4 meV per atom in the mixing energy.", "The cell's spins were started in the antiferromagnetic order that was found for VS2. No other start was tried, so a lower state may exist, and a real alloy's spins may be disordered. The mixing energy is taken from each end member's own lowest state, which for WS2 has no moments.", "The cell's net moment of 0.01 μB per atom doesn't count as a value, since it depends on how this one arrangement shares the atoms between the two directions of spin.", "The structure is the supercell's average, in WS2's symmetry, and the atoms lie up to 0.06 Å from its sites. A learned potential took the relaxation's first steps, and DFT finished it."]}, "run_times": {"this_property": ["r²SCAN+rVV10 single point, 2 runs (3 atoms): 2 s (108 k-points) and 14 s (196 k-points, spin-polarised) on 4 vCPUs (AMD EPYC).", "r²SCAN+rVV10 relaxation, 2 runs (3 atoms): 5 s (722 k-points, 4 steps) and 8 s (196 k-points, 7 steps) on 4 vCPUs.", "r²SCAN+rVV10 single point with band energies, 2 runs (3 atoms, 196 k-points): 3 s (bands at 37 k-points) and 4 s (bands at 151 k-points) on 4 vCPUs (AMD EPYC).", "r²SCAN+rVV10+SOC single point with band energies, 2 runs (3 atoms, 108 k-points): 3 s (bands at 11 k-points) and 3 s (with a search for the band edges over many further k-points) on 4 vCPUs (AMD EPYC).", "The learned potential PET-OMat, first guess at the structure, which DFT may not use (3 atoms): 10 s on 4 vCPUs (AMD EPYC).", "r²SCAN+rVV10 single point, 8 runs: from 5 s (3 atoms, 722 k-points, light settings) to 11 s (3 atoms, 1,600 k-points, spin-polarised, light settings) on 4 vCPUs (AMD EPYC), summing to 62 s.", "r²SCAN+rVV10 single point, 10 runs: from 6 s (12 atoms, 196 k-points, spin-polarised, light settings) to 4.0 min (60 atoms, 96 k-points, spin-polarised) on 16 vCPUs (AMD EPYC), summing to 8.0 min.", "r²SCAN+rVV10 relaxation, 3 runs (3 atoms, spin-polarised): from 12 s (338 k-points, 6 steps) to 17 s (432 k-points, 8 steps) on 4 vCPUs (AMD EPYC), summing to 43 s.", "r²SCAN+rVV10 relaxation, 4 runs (spin-polarised): from 17 s (3 atoms, 4,624 k-points, 3 steps) to 3.7 min (60 atoms, 18 k-points, 7 steps) on 16 vCPUs (AMD EPYC), summing to 7.9 min.", "r²SCAN+rVV10 single point with band energies, 3 runs (6 atoms, 2,312 k-points, spin-polarised): from 9 s (bands at 11 k-points) to 15 s (bands at 149 k-points) on 16 vCPUs (AMD EPYC), summing to 35 s.", "The learned potential PET-OMat, relaxations of the shaken end members, with the choice of their supercell (60 atoms): 3.9 min on 4 vCPUs (AMD EPYC).", "icet and the learned potential PET-OMat, search for a special quasirandom structure, and its relaxation to start DFT from (60 atoms): 69 s on 4 vCPUs (AMD EPYC).", "Together these used 4.9 vCPU-hours.", "Of these, the runs added for a random alloy's supercell (methods run: r²SCAN+rVV10, a learned potential) used 4.9 vCPU-hours.", "A calculation may also rest on runs that weren't added for it.", "Its runs, timed or not, include those on its pure end members."]}}